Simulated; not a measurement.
{"material": "amorphous Ta₉₅Hf₅ oxide", "family": "amorphous high-κ oxides", "design": {"base": "Ta", "second": "Hf", "second_percent": 5, "third": null, "third_percent": 0, "fourth": null, "fourth_percent": 0, "nitrogen": 0}, "nominal_atomic_percent": {"Hf": 1.44, "O": 71.22, "Ta": 27.34}, "method": "One cell of this glass, which learned potentials quenched from the melt and DFT then relaxed. One cell's values scatter about the glass's. Springs kept the hot anions from pairing. So fast a quench leaves more disorder than a real glass has, and the composition may really crystallise or unmix. VASP then calculated the cells in r²SCAN+rVV10 at one k-point, without spin. A cell counts as relaxed if no force is over 0.15 eV/Å. A learned potential proposes how the ions follow a strain or a field, and directions in which it slides are pinned. That can leave one cell's modulus a fifth too high. The moduli are Voigt's averages, an upper bound. Neighbours are counted within 1.32 times the cation's usual distance to its three nearest anions, and their means are over the cations. The mean bond length averages each kind of bond's median. The formation energy is from the elements' crystals and molecules, whose runs had their own cutoff and k-meshes, with no correction. The electrons' responses are plain r²SCAN's. The spectrum is of independent electrons on a finer mesh, with the empty bands raised by HSE06's shift. Tauc's line is fitted where α is 30,000 to 200,000 per cm, and no gap is given where it ends well below the cells' lowest transitions. The index is at 633 nm, from ε∞ in a finite field, with that spectrum's dispersion.", "check_against_measurements": {"summary": "Against measurements on dense films and bulk glasses of oxides and oxynitrides, this method's mean error, and its root-mean-square error in a change, were: density 1% low and 5% (45 cases); Young's modulus 18% low and 21% (29 cases); index 1% high and 3% (34 cases); dielectric constant κ 3% low and 37% (76 cases); Tauc gap 13% low and 23% (31 cases, and 1 with no value). Over amorphous materials of all sorts, they were 1% high and 2% for 50 bond lengths, and 1% high and 13% for 53 coordination numbers. No formation energy or thermal conductivity was compared.", "properties": {"density": {"bar": "met", "least_change_taken_as_resolved": "12%"}, "Young's modulus": {"bar": "missed, with an error in a change of 21% (23% among films), against a bar of 11% and 64% for predicting no change", "least_change_taken_as_resolved": "26%"}, "refractive index": {"bar": "missed, with an error in a change of 4.1% among films, against a bar of 3.5% and 19% for predicting no change", "least_change_taken_as_resolved": "7%"}, "dielectric constant κ": {"bar": "missed, with an error in a change of 37% (45% among films), against a bar of 15% and 90% for predicting no change", "least_change_taken_as_resolved": "57%"}, "Tauc gap": {"bar": "missed, with an error in a change of 23%, against a bar of 9% and 39% for predicting no change", "least_change_taken_as_resolved": "26%"}, "mean bond length": {"bar": "missed, with an error in a change of 2.7% among films, against a bar of 2% and 22% for predicting no change", "least_change_taken_as_resolved": "4%"}, "mean coordination number": {"bar": "missed, with an error in a change of 13% (15% among films), against a bar of 10% and 69% for predicting no change", "least_change_taken_as_resolved": "17%"}}}, "atoms_in_the_cell": {"Hf": 1, "O": 72, "Ta": 28}, "density_g_per_cm3": 7.443, "youngs_modulus_gpa": 101.393, "mean_coordination": 5.759, "mean_bond_length_angstrom": 1.966, "formation_energy_ev_per_atom": -3.039, "static_dielectric_constant": 17.678, "refractive_index": 2.094, "tauc_gap_ev": 4.677, "bulk_modulus_gpa": 70.441, "shear_modulus_gpa": 40.232, "electronic_dielectric_constant": 4.205, "hse06_gap_between_levels_at_gamma_ev": 4.699, "failures": [], "structure_from_the_learned_potential": {"cubic_cell_side_angstrom": 11.286, "positions_angstrom": {"Hf": [[1.381, 5.663, 10.656]], "O": [[8.816, 0.463, 8.006], [4.302, 5.894, 4.588], [0.986, 9.922, 5.642], [5.581, 3.544, 10.186], [5.623, 8.407, 11.123], [10.426, 5.863, 4.912], [0.038, 1.609, 1.433], [11.264, 5.595, 9.165], [7.027, 6.072, 6.409], [7.467, 7.526, 1.446], [3.298, 8.536, 5.199], [8.526, 4.347, 5.331], [4.225, 1.42, 5.151], [9.397, 4.966, 10.599], [2.888, 7.01, 10.951], [1.111, 3.782, 5.36], [1.351, 10.671, 0.671], [4.958, 3.611, 1.531], [9.149, 0.673, 2.287], [4.967, 9.495, 8.88], [4.686, 0.441, 10.553], [6.827, 5.999, 10.442], [5.937, 4.009, 4.185], [0.029, 10.764, 3.2], [2.984, 10.334, 7.312], [1.464, 1.159, 6.167], [2.718, 8.507, 2.074], [6.588, 1.448, 1.722], [6.878, 10.584, 6.504], [10.439, 7.961, 3.465], [2.866, 3.524, 3.428], [8.792, 7.723, 10.541], [7.91, 9.623, 3.696], [8.793, 8.381, 6.073], [3.262, 9.428, 11.049], [7.64, 2.0, 10.612], [6.691, 0.604, 4.184], [5.013, 8.376, 2.998], [6.901, 2.387, 6.319], [9.403, 6.353, 7.755], [11.068, 9.028, 1.184], [0.532, 7.839, 10.213], [10.405, 3.843, 7.033], [7.937, 6.841, 4.083], [2.543, 4.854, 9.168], [1.191, 4.143, 0.616], [11.283, 4.254, 3.07], [0.863, 6.71, 1.273], [9.517, 9.211, 8.391], [0.409, 8.017, 7.417], [4.763, 6.333, 8.803], [2.737, 8.209, 8.548], [2.582, 6.551, 6.721], [8.798, 9.745, 1.327], [10.375, 1.974, 4.795], [2.66, 2.035, 1.01], [2.41, 0.432, 9.606], [1.433, 1.584, 3.721], [1.649, 6.719, 3.82], [3.817, 6.03, 2.146], [7.56, 4.31, 1.187], [3.156, 3.55, 6.627], [5.03, 0.985, 7.671], [7.761, 10.537, 10.188], [6.384, 10.123, 1.403], [10.215, 0.106, 10.828], [9.577, 6.228, 1.885], [3.923, 10.96, 1.777], [9.807, 10.921, 5.639], [5.347, 4.447, 7.336], [7.848, 4.266, 8.397], [9.969, 2.585, 9.398]], "Ta": [[10.6, 3.781, 5.112], [4.598, 9.283, 1.406], [8.631, 8.089, 2.914], [0.032, 6.286, 2.991], [6.477, 2.909, 0.607], [5.91, 0.893, 5.901], [7.568, 9.053, 11.234], [8.945, 0.957, 9.791], [4.104, 7.954, 9.71], [7.496, 11.223, 2.605], [2.986, 0.419, 0.179], [0.223, 0.249, 4.889], [9.797, 4.332, 8.727], [10.659, 10.929, 1.398], [3.493, 7.355, 3.716], [2.138, 8.779, 6.68], [4.381, 4.545, 3.064], [8.695, 10.164, 6.87], [8.782, 6.541, 5.822], [8.36, 5.944, 0.451], [2.509, 2.373, 5.248], [6.719, 4.243, 5.832], [1.204, 2.845, 2.026], [3.392, 5.176, 7.557], [4.05, 11.146, 8.747], [1.491, 8.582, 0.566], [10.531, 7.652, 8.762], [6.202, 4.885, 9.113]]}}, "structure_relaxed_by_dft": {"cubic_cell_side_angstrom": 11.259, "positions_angstrom": {"Hf": [[1.392, 5.659, 10.632]], "O": [[8.767, 0.492, 7.967], [4.287, 5.849, 4.615], [0.983, 9.883, 5.616], [5.549, 3.548, 10.144], [5.601, 8.377, 11.101], [10.399, 5.839, 4.893], [0.046, 1.594, 1.409], [11.25, 5.593, 9.142], [7.0, 6.049, 6.41], [7.445, 7.507, 1.432], [3.31, 8.516, 5.212], [8.497, 4.339, 5.3], [4.208, 1.416, 5.118], [9.37, 4.964, 10.567], [2.908, 6.99, 10.936], [1.091, 3.769, 5.338], [1.363, 10.625, 0.693], [4.921, 3.584, 1.51], [9.125, 0.697, 2.251], [4.971, 9.485, 8.863], [4.692, 0.462, 10.537], [6.81, 6.011, 10.404], [5.935, 3.968, 4.141], [0.006, 10.72, 3.189], [2.974, 10.319, 7.297], [1.448, 1.152, 6.16], [2.73, 8.476, 2.094], [6.56, 1.42, 1.681], [6.816, 10.539, 6.497], [10.44, 7.949, 3.489], [2.83, 3.527, 3.405], [8.799, 7.711, 10.504], [7.934, 9.617, 3.71], [8.742, 8.358, 6.068], [3.264, 9.404, 11.032], [7.642, 2.026, 10.563], [6.689, 0.626, 4.173], [5.029, 8.369, 3.036], [6.898, 2.375, 6.316], [9.379, 6.338, 7.742], [11.033, 8.993, 1.195], [0.546, 7.822, 10.205], [10.369, 3.829, 7.002], [7.928, 6.841, 4.057], [2.553, 4.837, 9.148], [1.196, 4.138, 0.61], [11.24, 4.237, 3.049], [0.879, 6.682, 1.281], [9.448, 9.199, 8.381], [0.383, 8.032, 7.433], [4.757, 6.333, 8.736], [2.723, 8.214, 8.544], [2.532, 6.551, 6.717], [8.783, 9.722, 1.327], [10.322, 1.947, 4.756], [2.674, 2.04, 1.028], [2.391, 0.426, 9.602], [1.421, 1.564, 3.701], [1.67, 6.687, 3.82], [3.871, 6.038, 2.148], [7.529, 4.29, 1.199], [3.142, 3.552, 6.592], [5.002, 1.025, 7.656], [7.742, 10.534, 10.169], [6.381, 10.068, 1.407], [10.211, 0.074, 10.773], [9.569, 6.24, 1.875], [3.927, 10.932, 1.792], [9.779, 10.891, 5.637], [5.328, 4.419, 7.306], [7.846, 4.242, 8.382], [10.006, 2.576, 9.385]], "Ta": [[10.551, 3.759, 5.079], [4.585, 9.244, 1.427], [8.647, 8.093, 2.884], [0.043, 6.269, 3.005], [6.443, 2.89, 0.578], [5.885, 0.888, 5.885], [7.544, 9.033, 11.195], [8.945, 0.964, 9.751], [4.109, 7.943, 9.686], [7.481, 11.2, 2.599], [2.99, 0.42, 0.193], [0.211, 0.245, 4.876], [9.796, 4.317, 8.706], [10.633, 10.911, 1.386], [3.511, 7.337, 3.737], [2.116, 8.752, 6.679], [4.374, 4.52, 3.051], [8.645, 10.137, 6.857], [8.744, 6.523, 5.801], [8.32, 5.915, 0.463], [2.491, 2.363, 5.221], [6.686, 4.217, 5.808], [1.202, 2.844, 2.02], [3.377, 5.17, 7.527], [4.036, 11.135, 8.723], [1.491, 8.555, 0.577], [10.469, 7.635, 8.775], [6.194, 4.881, 9.068]]}}, "run_times": ["melt and quench on the learned potential PET-MAD-S 1.6 (with VASP's single points, to correct its pressure), 6 runs (97 to 101 atoms): 2,884 to 8,196 s each on 4 vCPUs (AMD EPYC, Intel Xeon).", "r²SCAN+rVV10 relaxation in VASP, 6 runs (97 to 101 atoms): 329 to 1,320 s each on 16 vCPUs (AMD EPYC, Intel Xeon).", "r²SCAN response to a field in VASP, 4 runs (97 to 101 atoms): 1,518 to 3,167 s each on 16 vCPUs (AMD EPYC).", "r²SCAN+rVV10 force constants in VASP, 4 runs (97 to 101 atoms): 563 to 844 s each on 16 vCPUs (AMD EPYC).", "r²SCAN+rVV10 elastic constants in VASP, 6 runs (97 to 101 atoms): 601 to 1,693 s each on 16 vCPUs (AMD EPYC).", "HSE06 levels in VASP, 4 runs (97 to 101 atoms): 226 to 315 s each on 16 vCPUs (AMD EPYC).", "r²SCAN optical spectrum in VASP, 4 runs (97 to 101 atoms): 556 to 889 s each on 16 vCPUs (AMD EPYC)."]}